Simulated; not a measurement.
{"formula": "Zr4NS", "space_group": "I4_1md", "property": "orbital make-up of the electronic states", "method": {"name": "r²SCAN, with Löwdin's projections of the states", "program": "our DFT code", "known_error": "In our tests on 61 crystals, our DFT code and VASP agreed within 0.05 eV on a centre and 1 point on a share nine times in ten, but another choice of orbitals often changes a share by 10 to 60% of itself, and typically moves a centre by 0.1 eV, or by 0.3 for an early metal's d and 0.7 for a metal's p."}, "notes": ["Our DFT code projects the states on free atoms' orbitals, made orthogonal by Löwdin's method, and our own script averages over energy, so counts and shares are approximate.", "A shell's centre is the mean energy of the middle 80% of its filled states, over all its element's atoms, and its marks are the means around their 10% and 90% points. Its count includes its share of the bonds, so a formally empty shell has one too.", "What a shell has below the lowest energy that is counted, as in the 2s bands of N, O and F, is left out, so its count can be short.", "Energies are from the Fermi level, and states are counted down to −12 eV. A shell may have gaps between its marks, so its centre is a mean and needn't be a level. Weight in a distant band can pull a mark far out, and the centre too.", "Densities of states are of both spins, and are converged to about 5%, except beside narrow peaks and in dips. Those at the Fermi level are averaged over about 0.1 eV, so beside a steep edge they take in its tail.", "The rest of the states lies in shells that aren't named, such as most elements' outer s, or in no orbital, as between the atoms. Most metals' empty p shells aren't projected on, so their neighbours' counts and shares take in part of that weight."], "structure": {"cell": {"a": 7.975, "c": 7.014}, "sites": [["Zr", "8b", 0, 0.1947, 0], ["Zr", "8b", 0, 0.2112, 0.4559], ["N", "4a", 0, 0, 0.2371], ["S", "4a", 0, 0, 0.7162]], "relaxed_in": "r²SCAN", "starting_structure": "a calculated one from the Alexandria database"}, "values": {"filled_shells": {"Zr 4d": {"electrons_per_atom": 2.9, "centre_eV": -2.27, "lower_mark_eV": -6.1, "upper_mark_eV": -0.6}, "N 2p": {"electrons_per_atom": 4.1, "centre_eV": -5.03, "lower_mark_eV": -6.1, "upper_mark_eV": -4.1}, "S 3p": {"electrons_per_atom": 4.3, "centre_eV": -6.27, "lower_mark_eV": -7.0, "upper_mark_eV": -4.6}}, "states_at_the_fermi_level_per_eV_per_atom": 0.53, "mean_states_per_eV_per_atom_in_ranges_from_the_fermi_level": {"−1.5 to 0 eV": 0.57, "−0.3 to 0 eV": 0.46, "0 to 0.3 eV": 0.53, "0 to 1.5 eV": 0.75}, "shares_at_the_fermi_level_percent": {"Zr 4d": 86, "N 2p": 3, "S 3p": 2, "the rest": 9}, "states_at_the_fermi_level_per_eV_per_atom_of_its_element": {"Zr 4d": 0.68, "N 2p": 0.083, "S 3p": 0.078}}, "ground_state": {"method": "r²SCAN", "program": "our DFT code", "energy_above_hull_meV_per_atom": 91, "magnetic_order": "none"}, "notes_on_the_results": {"notes": ["Within 1.5 eV of the Fermi level the density of states, per eV and atom and averaged over about 0.1 eV, is highest (1.06) at the lower end of that range. Within 1.5 eV of the Fermi level it is lowest (0.23) at −0.45 eV."]}, "run_times": {"this_property": ["Our DFT code, r²SCAN single point with density of states (12 atoms, 7×7×7 k-mesh, 13×13×13 k-mesh for the density of states): 33 s on 16 vCPUs (AMD EPYC)."]}}